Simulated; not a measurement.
{"formula": "MgBr2·9H2O", "space_group": "C2/c", "property": "orbital make-up of the electronic states", "method": {"name": "r²SCAN+rVV10, with Löwdin's projections of the states", "program": "our DFT code", "known_error": "In our tests on 61 crystals, our DFT code and VASP agreed within 0.05 eV on a centre and 1 point on a share nine times in ten, but another choice of orbitals often changes a share by 10 to 60% of itself, and typically moves a centre by 0.1 eV, or by 0.3 for an early metal's d and 0.7 for a metal's p."}, "notes": ["Our DFT code projects the states on free atoms' orbitals, made orthogonal by Löwdin's method, and our own script averages over energy, so counts and shares are approximate.", "A shell's centre is the mean energy of the middle 80% of its filled states, over all its element's atoms, and its marks are the means around their 10% and 90% points. Its count includes its share of the bonds, so a formally empty shell has one too.", "What a shell has below the lowest energy that is counted, as in the 2s bands of N, O and F, is left out, so its count can be short.", "Energies are from the valence-band top, and states are counted down to −12 eV. A shell may have gaps between its marks, so its centre is a mean and needn't be a level. Weight in a distant band can pull a mark far out, and the centre too.", "The shares of the highest filled and the lowest empty state are means over any states that are degenerate with them. Those within 0.3 eV can differ, since a flatter band nearby can outweigh that state.", "These states are calculated without spin–orbit coupling, which would split Br 4p.", "The remaining notes are on the crystal's structure and ground state.", "In a crystal of molecules, the gap in r²SCAN+rVV10 was typically 35 to 45% narrower than by G₀W₀ in our tests."], "caution": "Some of these results are doubtful; see the notes after them.", "structure": {"cell": {"a": 11.505, "b": 6.307, "c": 16.055, "beta": 91.34}, "sites": [["Mg", "4a", 0, 0, 0], ["O", "4e", 0, 0.1542, 0.25], ["O", "8f", -0.011, 0.2948, 0.0507], ["O", "8f", 0.0083, 0.1278, 0.6214], ["O", "8f", 0.1755, 0.0259, 0.0033], ["O", "8f", 0.1661, 0.463, 0.6128], ["H", "8f", 0.0151, 0.0234, 0.667], ["H", "8f", 0.0529, 0.2262, 0.8616], ["H", "8f", 0.0649, 0.2493, 0.2634], ["H", "8f", 0.0757, 0.3468, 0.4172], ["H", "8f", 0.0566, 0.3767, 0.0712], ["H", "8f", 0.1273, 0.3248, 0.6154], ["H", "8f", 0.1891, 0.5072, 0.1705], ["H", "8f", 0.22, 0.0369, 0.0556], ["H", "8f", 0.2316, 0.0003, 0.959], ["Br", "8f", 0.1862, 0.4683, 0.8182]], "relaxed_in": "r²SCAN+rVV10", "starting_structure": "a calculated one from the Materials Project"}, "values": {"filled_shells": {"O 2p": {"electrons_per_atom": 5.1, "centre_eV": -4.13, "lower_mark_eV": -7.5, "upper_mark_eV": -1.4}, "H 1s": {"electrons_per_atom": 0.4, "centre_eV": -6.95, "lower_mark_eV": -7.7, "upper_mark_eV": -3.7}, "Br 4p": {"electrons_per_atom": 5.6, "centre_eV": -0.37, "lower_mark_eV": -1.0, "upper_mark_eV": 0.0}}, "shares_within_0.3_eV_of_the_valence_band_top_percent": {"Br 4p": 91, "O 2p": 7, "H 1s": 2, "the rest": 1}, "shares_within_0.3_eV_of_the_conduction_band_bottom_percent": {"H 1s": 57, "O 2p": 3, "Br 4p": 1, "the rest": 40}, "shares_of_the_highest_filled_state_percent": {"Br 4p": 92, "O 2p": 6, "H 1s": 1}, "shares_of_the_lowest_empty_state_percent": {"H 1s": 57, "O 2p": 2, "the rest": 41}}, "ground_state": {"method": "r²SCAN+rVV10", "program": "our DFT code", "energy_above_hull_meV_per_atom": 0, "magnetic_order": "none"}, "notes_on_the_results": {"notes": ["The rest of the states lies in shells that aren't named, such as most elements' outer s, or in no orbital, as between the atoms. At the conduction-band bottom it is so large that the named shells are a poor description. Most metals' empty p shells aren't projected on, so their neighbours' counts and shares take in part of that weight."]}, "run_times": {"this_property": ["Our DFT code, r²SCAN+rVV10 single point with density of states (60 atoms, 75 k-points, 400-point k-mesh for the density of states): 80 s on 16 vCPUs (AMD EPYC)."]}}